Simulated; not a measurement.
{"property": "capture of carriers at a defect's level", "host": "wurtzite GaN", "formula": "GaN", "space_group": "P6_3mc", "defect": "In on a site of Ga next to an interstitial N", "symbol": "In_Ga–N_i", "level": "(+2/+1)", "series": ["Capture at the levels of In_Ga–N_i in wurtzite GaN", "Capture at the (+2/+1) level of In_Ga in wurtzite GaN, alone and with a neighbouring defect", "Capture at the (+2/+1) level of N_i in wurtzite GaN, alone and with a neighbouring defect"], "method": "Every value is calculated by DFT, and not measured, in our plane-wave PAW DFT code. Each is under its method's name: the screened hybrid HSE06; DD-r²SCAN, which is r²SCAN with a share of 1/ε∞ = 0.184 of unscreened exact exchange; the middle-range hybrid HISS; or plain r²SCAN, whose gap is too narrow. The cell has 156 sites, on r²SCAN's lattice, with one mean-value k-point and smooth cutoffs centred on 480 eV (HSE06 and HISS) and 510 eV (DD-r²SCAN and r²SCAN). Each charge's start came from a search of many sites, shapes and spins in r²SCAN and HSE06, on an earlier build, or from further HSE06 relaxations that bettered it. HSE06 relaxed those starts. To find two states that a downhill path joins, one charge's structure is then given the other charge and relaxed. Each method relaxed both states at those spins, and followed each along the line through the minima, with closed shells kept unpolarised. Lower electronic states were searched for at both minima's structures, and not at the other points. The points take a looser SCF tolerance than the default, which moved a test's energy by under 0.2 meV. Where the carrier leaves its orbital on the defect, the difference of the two curves is extended as a straight line. Levels have Kumagai and Oba's correction (Phys. Rev. B 89, 195205), and count from that method's own band edges. The ions beyond the cell are added, as a second vibration that a point charge displaces, to the relaxation energies, Huang–Rhys factors, light, barriers and cross-sections. Cross-sections follow Alkauskas, Yan and Van de Walle (Phys. Rev. B 90, 075202), on each method's anharmonic curves. All take HSE06's electron–phonon coupling with the bands within 26 meV of the edge, uncorrected for the cell's charge, and a point charge's Sommerfeld factor at HSE06's harmonic mean mass. That analysis is by our own code. There is no spin–orbit coupling, dispersion term, vibrational entropy or narrowing of the gap by vibrations.", "lab_check": {"result": "This kind missed most of the marks that were set before it was compared with measurements. Only its levels passed. The figures are HSE06's, mostly for Si, Ge and GaN, and no gate oxide or silicon nitride was checked.", "levels": "Passed in HSE06 and DD-r²SCAN, and missed in the other two. 55 of 57 were found, and missed by 0.13 eV on average (10% of the gap), and by up to 0.67. DD-r²SCAN's missed by 0.13, HISS's by 0.18 and r²SCAN's by 0.28. Differences within a host missed by 0.14 eV, which is 90% of their mean size, though those over 0.2 eV had the right sign in 93% of pairs. The only three in oxides (Ga₂O₃ and ZnO) were all about 0.4 eV too shallow (34 to 71% of their depth). HSE06's gaps of GaN and AlN are 8% too narrow, and the other hybrids' 5 to 16% too wide. Oxides' gaps may be further off.", "relaxation_energies": "Missed. 20 were too large by 0.17 eV on average (53% of the measured mean), as an offset and not a factor, and the other hybrids' were larger still. In GaN about 0.07 eV of that comes from how the measured ones are defined. Changes within a host were good to 28%, and those over 0.1 eV had the right sign in 96% of pairs. Ten phonon energies were 37% too low, largely as they leave out the ions beyond the cell.", "light": "Missed. All 16 energies were too low, by 0.45 eV on average (17%; DD-r²SCAN's missed by 12% and HISS's by 11%) and by up to 1.3 in ZnO, though changes over 0.2 eV within a host all had the right sign. Ten widths in GaN were within 11% on average, but their order was unreliable.", "cross_sections": "Missed badly. 30 of 44 got a value. The 16 that release under three times their relaxation energy were off by a median factor of 10, and by up to 10⁵. The other 14 were off by a median factor of about 6,000, and by up to 10¹⁰ or more, nearly all too low, as were all 7 at attractive centres.", "barriers": "Missed. The cross-sections' own had a value for only 11, which missed by 0.02 eV on average, or as much as their size. Of the 16 classical barriers on the curves, 8 were under 0.1 eV, and the rest were 0.12 to 2.3 eV. So a high barrier or a small cross-section here doesn't show that the real capture is slow."}, "known_error": "A random sample, of 69 levels of 25 defects, was repeated in HSE06 in a cell about twice as large, at one k-point. In gaps over 2 eV the levels moved by 0.3% of the gap on average, the relaxation energies by 1.5% of their mean and the barriers by 5% of theirs. In narrower gaps those were 1.3%, 7% and 27%, the last mostly in a few cases. Cross-sections typically moved under twofold, but at worst by over 10⁵ (in Ge). By the later, fuller set of those repeats, about one in nine distances between the minima, and one in seven Huang–Rhys factors, moved by 10% or more. Searching 26 crossings in all coordinates changed their barriers by about 20% of their mean, and lowered 5 by over 0.1 eV. In a small cell, VASP's HSE06 repeated 172 sums of the two relaxation energies to 0.3% of their mean in the wider gaps, and to 0.5% in the narrower. In one more it ended in another electronic state, and was 55% higher. A barrier that rests on an extended curve is rough. Searching 61 defects again, with three times the random moves, found a lower state at 7 of their 183 stable charges (4%).", "definitions": "Q is the mass-weighted distance along the straight line from the higher charge's minimum (x = 0) to the lower's (x = 1). A charge's relaxation energy is its energy at the other's structure above its own minimum. Its phonon energy is from the cell's curvature along Q about that minimum, and its Huang–Rhys factor counts the phonons in its relaxation. A barrier on the curves is the least classical energy at which the two states meet, with the carrier at its band's edge. Tunnelling or a crossing off the line can make a real activation energy far lower, and a repulsive centre's field adds to it. Marcus's is (released − λ)²/4λ, for the mean relaxation energy λ, where the two are within twofold. A capture is inverted if it releases more than the final charge's relaxation energy. Light's energies are vertical ones, between the level and that band's edge. They're given where they lie in the gap and both charges keep the carrier on the defect, and don't show that it glows. A width is at half height, for a Gaussian. It takes one vibration along the line for all those in the cell, and so is narrower than they would give wherever soft and stiff ones both take part. A cross-section is for direct capture by many phonons alone, into one final structure, and is the coefficient over √(3kT/m), with the density-of-states mass. It leaves out capture through excited or hydrogen-like states, other vibrations, Auger capture and light, so a real one can be far larger. The carrier is taken to be in its band, though many oxides trap holes by themselves. A host's atom between the sites, with an empty site beside it, has sometimes just swung aside by about 1 Å, with its bonds whole. A small v is a vacancy.", "notes_with_values_in_HSE06_unless_they_name_another_method": ["Some of these results are doubtful; see the notes after them."], "band_gap_eV": {"HSE06": 3.21, "DD-r²SCAN": 3.69, "HISS": 4.06, "r²SCAN": 2.36}, "level_above_valence_band_eV": {"HSE06": 0.29, "DD-r²SCAN": 0.38, "HISS": 0.51, "r²SCAN": -0.18}, "distance_between_the_minima_u½Å": {"HSE06": 2.39, "DD-r²SCAN": 2.36, "HISS": 2.55, "r²SCAN": 2.09}, "longest_move_of_an_atom_Å": {"HSE06": 0.17, "DD-r²SCAN": 0.17, "HISS": 0.18, "r²SCAN": 0.14}, "part_of_each_relaxation_energy_from_ions_beyond_the_cell_eV": 0.14, "states": [{"charge": 2, "net_spin_μB": 1, "structure_in_HSE06": "One In lies on a 4-fold site of Ga, with 4 N at 2.11 Å. One N lies 0.65 Å from a 4-fold site of N, with 1 N at 1.17 Å and 2 Ga at 2.15 to 2.16 Å. Those two atoms are 2.79 Å apart. Of the host's other atoms, these have drawn apart: Ga–N from 1.95 to 2.80 Å and Ga–N from 1.95 to 2.79 Å.", "relaxation_is_a_rough_one_from_an_extended_curve_in": "DD-r²SCAN and r²SCAN", "relaxation_energy_eV": {"HSE06": 0.86, "DD-r²SCAN": 0.9, "HISS": 1.07, "r²SCAN": 0.66}, "phonon_energy_meV": {"HSE06": 34, "DD-r²SCAN": 34, "HISS": 35, "r²SCAN": 31}, "Huang_Rhys_factor": {"HSE06": 23.0, "DD-r²SCAN": 23.0, "HISS": 28.0, "r²SCAN": 18.0}}, {"charge": 1, "net_spin_μB": 2, "structure_in_HSE06": "One In lies on a 4-fold site of Ga, with 4 N at 2.11 to 2.12 Å. One N lies 0.66 Å from a 4-fold site of N, with 1 N at 1.26 Å and 2 Ga at 1.98 Å. Those two atoms are 2.81 Å apart. Of the host's other atoms, these have drawn apart: Ga–N from 1.95 to 2.70 Å and Ga–N from 1.95 to 2.69 Å.", "relaxation_energy_eV": {"HSE06": 1.09, "DD-r²SCAN": 1.11, "HISS": 1.28, "r²SCAN": 0.86}, "phonon_energy_meV": {"HSE06": 38, "DD-r²SCAN": 39, "HISS": 40, "r²SCAN": 38}, "Huang_Rhys_factor": {"HSE06": 26.0, "DD-r²SCAN": 26.0, "HISS": 30.0, "r²SCAN": 21.0}}], "electron_capture": {"reaction": "In_Ga–N_i(+2) + e⁻ → In_Ga–N_i(+1)", "centre": "attractive", "energy_released_eV": {"HSE06": 2.92, "DD-r²SCAN": 3.31, "HISS": 3.55, "r²SCAN": 2.55}, "barrier_rests_on_an_extended_curve_in": "DD-r²SCAN", "Marcus's_barrier_eV": {"HSE06": 0.97, "DD-r²SCAN": 1.32, "HISS": 1.21, "r²SCAN": 1.05}, "emitted_light_eV": {"HSE06": 1.83, "DD-r²SCAN": 2.2, "HISS": 2.28, "r²SCAN": 1.68}, "its_width_at_0_K_eV": {"HSE06": 0.53, "DD-r²SCAN": 0.54, "HISS": 0.56, "r²SCAN": 0.49}, "doubts_on_the_cross_section": "With the coupling at In_Ga–N_i(+2) instead, HSE06 gives 9.2e-24 cm². An attractive centre often captures much faster through its hydrogen-like states.", "direct_multiphonon_cross_section_at_300_K_cm²": {"HSE06": 6.5e-22, "DD-r²SCAN": 1.9e-24, "HISS": 1.2e-24, "r²SCAN": 3.1e-21}, "its_range_among_the_hybrids_in_decades": 2.7, "in_HSE06": {"coupling_eV_per_u½Å": 0.011, "coupling_taken_at": "In_Ga–N_i(+1)", "Sommerfeld_factor_at_300_K": 15.0, "coefficient_at_300_K_cm³_per_s": 1.7e-14, "cross_section_cm²": {"150 K": 3.2e-23, "450 K": 1.1e-20}, "its_activation_energy_near_300_K_eV": 0.16}}, "hole_capture": {"reaction": "In_Ga–N_i(+1) + h⁺ → In_Ga–N_i(+2)", "centre": "repulsive", "energy_released_eV": {"HSE06": 0.29, "DD-r²SCAN": 0.38, "HISS": 0.51, "r²SCAN": -0.18}, "barrier_on_the_curves_eV": {"DD-r²SCAN": 0.09, "HISS": 0.09}, "Marcus's_barrier_eV": {"HSE06": 0.12, "DD-r²SCAN": 0.1, "HISS": 0.1, "r²SCAN": 0.29}, "absorbed_light_that_frees_the_carrier_eV": {"HSE06": 1.38, "DD-r²SCAN": 1.49, "HISS": 1.78, "r²SCAN": 0.68}, "direct_multiphonon_cross_section_at_300_K_cm²": {"HSE06": 3.8e-19, "DD-r²SCAN": 1.3e-18, "HISS": 1.2e-18, "r²SCAN": 1.4e-22}, "its_range_among_the_hybrids_in_decades": 0.5, "in_HSE06": {"coupling_eV_per_u½Å": 0.02, "coupling_taken_at": "In_Ga–N_i(+2)", "Sommerfeld_factor_at_300_K": 0.0056, "coefficient_at_300_K_cm³_per_s": 3.9e-12, "cross_section_cm²": {"150 K": 1.4e-20, "450 K": 1.9e-18}, "its_activation_energy_near_300_K_eV": 0.11}}, "agreement_between_methods": {"the_level_lies": {"in the gap's lower half": "HSE06, DD-r²SCAN and HISS", "outside the gap": "r²SCAN"}, "the_lower_barrier_on_the_curves_is": {"the hole's": "HSE06, DD-r²SCAN, HISS and r²SCAN"}, "the_electron's_capture_is": {"inverted": "HSE06, DD-r²SCAN, HISS and r²SCAN"}, "the_hole's_capture_is": {"not inverted": "HSE06, DD-r²SCAN, HISS and r²SCAN"}, "range_of_λ_among_the_hybrids_as_percent_of_its_mean": 19}, "atoms_in_HSE06": {"orbital_that_takes_the_carrier": "By Löwdin's projections at x = 0.5 and one k-point, which can make like atoms differ, it has 45% on N2 (mostly p) and 26% on N1 (mostly p), and 2% on the half of the atoms that is furthest from the defect.", "bonds_and_near_distances_that_change_most_Å_from_+2_to_+1": ["Ga2–N1 2.164 → 1.980", "N1–Ga1 2.146 → 1.981", "Ga4–N2 2.102 → 1.977", "Ga3–N2 2.065 → 1.969", "N1–N2 1.172 → 1.256", "Ga5–N7 1.974 → 1.943"], "columns": "atom | place at x = 0, in Å from the defect's middle | move to x = 1, in Å | moments at x = 0 and 1, in μB | Bader charges likewise", "nearest_atoms": ["In1 | -0.20 -0.12 1.37 | 0.00 0.00 -0.01 | 0.01 0.02 | 1.64 1.62", "N1 | 0.20 0.12 -1.37 | 0.03 0.00 -0.03 | 0.47 0.71 | -0.41 -0.70", "N2 | -0.60 -0.34 -2.09 | -0.04 -0.03 -0.06 | 0.25 0.74 | -0.43 -0.67", "N3 | -1.94 -1.13 0.73 | 0.00 0.00 -0.02 | 0.00 0.00 | -1.66 -1.66", "N4 | -0.21 -0.13 3.48 | 0.00 0.00 0.00 | 0.00 0.00 | -1.66 -1.67", "N5 | 1.56 -1.15 0.81 | 0.01 0.00 0.01 | 0.02 0.03 | -1.64 -1.66", "N6 | -0.21 1.91 0.80 | 0.00 0.01 0.02 | 0.01 0.03 | -1.64 -1.66", "Ga1 | -0.17 2.21 -1.04 | 0.02 -0.17 -0.02 | 0.01 0.06 | 1.67 1.70", "Ga2 | 1.82 -1.27 -1.03 | -0.12 0.11 -0.04 | 0.01 0.06 | 1.67 1.70", "Ga3 | -2.17 -1.27 -1.13 | 0.05 0.04 -0.04 | 0.05 0.07 | 1.67 1.69", "Ga4 | -0.26 -0.14 -4.16 | -0.01 -0.02 0.08 | 0.04 0.07 | 1.69 1.70", "N7 | 3.06 -0.11 -1.82 | 0.03 0.01 0.00 | 0.01 0.03 | -1.66 -1.68", "Ga5 | 4.67 -1.05 -1.16 | -0.02 0.00 0.00 | 0.00 0.00 | 1.68 1.69"]}, "curves_in_HSE06": {"columns": "x | Q in u½Å | the cell's energy in eV above its own minimum, of In_Ga–N_i(+2) | of In_Ga–N_i(+1). Brackets mark a point that the curve leaves out, as one charge's electrons are changing their state there or before it, and a dash one that wasn't obtained.", "points": ["-1.73 | -4.15 | 2.614 | –", "-1.29 | -3.10 | 1.412 | (4.445)", "-0.86 | -2.07 | 0.611 | 3.154", "-0.43 | -1.03 | 0.147 | 1.896", "0.00 | 0.00 | 0.000 | 0.948", "0.25 | 0.60 | 0.048 | 0.541", "0.50 | 1.20 | 0.187 | 0.244", "0.75 | 1.80 | 0.414 | 0.062", "1.00 | 2.39 | 0.721 | 0.000", "1.38 | 3.30 | (0.944) | 0.148", "1.75 | 4.20 | – | 0.613", "2.13 | 5.09 | – | 1.415", "2.50 | 5.99 | – | 2.619"]}, "host_crystal": {"primitive_cell_Å": ["3.1839 0.0000 0.0000", "-1.5920 2.7574 0.0000", "0.0000 0.0000 5.1846"], "supercell_matrix": [[3, -1, 1], [-2, -3, 2], [1, -2, -2]], "nearest_image_Å": 12.6, "means_over_directions_in_r²SCAN": {"optical_permittivity": 5.43, "static_permittivity": 9.95, "mean_longitudinal_optical_phonon_meV": 91}, "masses_of_one_band_and_valley_in_HSE06": {"electron": {"density_of_states": 0.2, "harmonic_mean": 0.2}, "hole": {"density_of_states": 1.4, "harmonic_mean": 0.51}}}, "notes_on_the_results": {"notes_with_values_in_HSE06_unless_they_name_another_method": ["In r²SCAN the level lies outside the gap, so one of the two charges would give up its carrier to a band."]}, "run_times": ["HSE06 relaxation and search for lower electronic states in our DFT code, 3 runs (157 atoms): 21 to 32 s each on one H100.", "HSE06 in our DFT code: both charges' relaxations, the points of both curves, and the searches for lower electronic states (157 atoms): 214 s on one H100.", "HSE06 relaxation of the perfect supercell, and band edges in the primitive cell, in our DFT code (156 atoms): 19 s on one H200.", "HSE06 electron–phonon couplings with the band edges in our DFT code (157 atoms): 166 s on one H100.", "DD-r²SCAN in our DFT code: both charges' relaxations, the points of both curves, and the searches for lower electronic states (157 atoms): 280 s on one H100.", "DD-r²SCAN relaxation of the perfect supercell, and band edges in the primitive cell, in our DFT code (156 atoms): 17 s on one H200.", "HISS in our DFT code: both charges' relaxations, the points of both curves, and the searches for lower electronic states (157 atoms): 441 s on one H100.", "HISS relaxation of the perfect supercell, and band edges in the primitive cell, in our DFT code (156 atoms): 28 s on one H200.", "r²SCAN in our DFT code: both charges' relaxations, the points of both curves, and the searches for lower electronic states (157 atoms): 1,414 s on 32 vCPUs (AMD EPYC 9755).", "r²SCAN relaxation of the perfect supercell, and band edges in the primitive cell, in our DFT code (156 atoms): 12 s on one H200."]}